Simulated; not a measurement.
{"formula": "CeZn3", "space_group": "Cmcm", "property": "electric field gradients and quadrupole couplings", "method": {"name": "r²SCAN", "program": "dft", "known_error": "In our tests on 74 crystals, none a known magnet or with a U, 83 quadrupole couplings lay typically 10% from the measured ones, but small ones can be far off, and in four salts with nearly degenerate d orbitals Fe's Mössbauer splittings were mostly 1.6 to 3 times too large."}, "notes": ["The gradients are for atoms at rest. Vzz is the tensor's principal value of largest size. A coupling is the size of eQVzz/h, for the isotope's tabulated quadrupole moment Q (Stone, IAEA, INDC(NDS)-0833, 2021). A site's number counts its element's sites in the structure's order.", "Spin–orbit coupling is left out, which can move the gradients at and beside Ce. In our tests it moved some heavy elements' by next to nothing, and Bi's in Bi₂Se₃ by over half.", "The gradients are those of the magnetic state, whose order, uneven filling of the orbitals or slight distortion can give a site a gradient or an asymmetry that the structure's symmetry forbids. Where it makes a site's atoms differ, the largest is given. An NQR line leaves out the hyperfine field of that order, which would split it.", "The remaining notes are on the crystal's structure and ground state.", "r²SCAN leaves the 4f electron of trivalent Ce at the Fermi level, which can make an insulator a metal. A partly filled 4f shell has several states in r²SCAN, and a calculation can end in one that is up to 0.1 eV per atom above the lowest.", "r²SCAN can give a metal moments that are too large, or that the real one lacks, and can choose the wrong order."], "values": {"sites": {"Ce": {"Vzz_1e21_V_per_m2": null}, "Zn1": {"Vzz_1e21_V_per_m2": 0.59, "asymmetry": 0.45, "Vzz_axis": "at 27° to its shortest bond (to Zn)", "isotope": "67Zn", "quadrupole_coupling_size_MHz": 1.74, "highest_NQR_line_MHz": 0.503}, "Zn2": {"Vzz_1e21_V_per_m2": -1.77, "asymmetry": 0.39, "isotope": "67Zn", "quadrupole_coupling_size_MHz": 5.21, "highest_NQR_line_MHz": 1.52}}}, "structure": {"cell": {"a": 4.571, "b": 10.298, "c": 6.541}, "sites": [["Ce", "4c", 0, 0.0986, 0.25], ["Zn", "4c", 0, 0.7969, 0.25], ["Zn", "8f", 0, 0.3802, 0.0598]], "relaxed_in": "r²SCAN", "starting_structure": "a calculated one from the Materials Project"}, "ground_state": {"method": "r²SCAN", "program": "dft", "energy_above_hull_meV_per_atom": 7, "magnetic_order": "antiferromagnetic"}, "notes_on_the_results": {"notes": ["In 10²¹ V/m², Vzz comes out as +5.37 (asymmetry 0.77) at Ce. That isn't given as a value, since the f shell may be partly filled, and this calculation can't be relied on for which of its orbitals are filled."]}, "run_times": {"this_property": ["r²SCAN single point with electric field gradients, with its SCF unconverged, 2 runs (16 atoms, spin-polarised): 5.9 min (360 k-points) and 11 min (756 k-points) on 16 vCPUs (AMD EPYC).", "r²SCAN single point with electric field gradients, 2 runs (16 atoms, spin-polarised): 14 min (360 k-points) and 23 min (756 k-points) on 32 vCPUs (AMD EPYC).", "Together these used 24 vCPU-hours."]}}